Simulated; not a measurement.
{"formula": "Cs2TaF7", "space_group": "C2/c", "property": "effective masses", "method": {"name": "r²SCAN without spin–orbit coupling or phonons, as the bare bands' conductivity masses, averaged over each edge's carriers at 300 K", "program": "The DFT code and BoltzTraP2 26.3.1"}, "notes": ["A carrier's mass is the harmonic mean over directions.", "The distance to the next band is the least at one k-point, among the states within 0.1 eV of the edge.", "A density-of-states mass gives the effective density of states at 300 K, and can lie under the conductivity mass where a band isn't parabolic.", "Spin–orbit coupling on its heavy atoms can change the masses markedly.", "Values are capped at 50 mₑ. A heavier mass is only rough, and the interpolation's noise can make it far too light.", "Coordinates of k are in the reciprocal axes of the conventional cell.", "The remaining notes are on the crystal's structure and ground state.", "The gap of a halide in r²SCAN is typically 25 to 35% too narrow, by our tests."], "caution": "Some of these results are doubtful; see the notes after them.", "structure": {"cell": {"a": 15.073, "b": 6.995, "c": 9.559, "beta": 131.72}, "sites": [["Cs", "8f", 0.1713, 0.0267, 0.2422], ["Ta", "4e", 0, 0.5568, 0.25], ["F", "4e", 0, 0.8455, 0.25], ["F", "8f", 0.0709, 0.3737, 1.0029], ["F", "8f", 0.0981, 0.3308, 0.3974], ["F", "8f", 0.1491, 0.3881, 0.81]], "relaxed_in": "r²SCAN", "starting_structure": "a calculated one from the Alexandria database"}, "values": {"electron_mass_mₑ": 27, "electron_masses_by_direction_mₑ": {"at 2° from c": 12, "along b": 41, "at 2° from the normal to the bc plane": "over 50"}, "electron_density_of_states_mass_mₑ": 19, "effective_density_of_conduction_states_at_300_K_per_cm3": 2e+21, "conduction_bottom_at": "near k = (0.05, 0.49, 0.01)", "distance_to_the_next_conduction_band_eV": 0.0, "hole_mass_mₑ": 30, "hole_masses_by_direction_mₑ": {"along c": 17, "along b": 33, "normal to the bc plane": "over 50"}, "hole_density_of_states_mass_mₑ": 19, "effective_density_of_valence_states_at_300_K_per_cm3": 2e+21, "valence_top_at": "near k = (0.05, 0.49, 0.01)", "distance_to_the_next_valence_band_eV": 0.0}, "ground_state": {"method": "r²SCAN", "program": "dft", "energy_above_hull_meV_per_atom": 27, "magnetic_order": "none"}, "notes_on_the_results": {"notes": ["Electrons, whose edge lies at a point near k = (0.05, 0.49, 0.01): 12.4 mₑ at 2° from c, 40.8 along b and 150 at 2° from the normal to the bc plane, with a harmonic mean of 26.8. Their density-of-states mass, with all bands and valleys, is 18.6 mₑ. At the edge's own wavevector, the next band lies 0.09 eV higher. Among the states within 0.1 eV of the edge, that vertical distance falls to zero.", "Holes, whose edge lies at a point near k = (0.05, 0.49, 0.01): 17.0 mₑ along c, 33.1 along b and 79 normal to the bc plane, with a harmonic mean of 29.5. Their density-of-states mass, with all bands and valleys, is 18.7 mₑ. At the edge's own wavevector, the next band lies 0.07 eV lower. Among the states within 0.1 eV of the edge, that vertical distance falls to zero.", "The remaining notes are on the crystal's structure and ground state.", "The crystal's relaxation moved far from the starting structure.", "The crystal lies 27 meV per atom above another structure of this formula, one built by analogy with a form of K₂TaF₇, in space group Pnma."], "on_the_method": {"known_error": "We have no test on bands as narrow as its electrons' and holes', whose masses depend strongly on the functional, and whose real carriers often hop as small polarons."}}, "run_times": {"this_property": ["r²SCAN single point with band energies, 4 runs (20 atoms, 30 k-points): from 13 s (bands at 46 k-points) to 22 s (bands at 320 k-points) on 16 vCPUs, summing to 70 s.", "r²SCAN single point with band energies (20 atoms, 30 k-points, bands at 2 k-points): 8 s on 4 vCPUs (AMD EPYC).", "BoltzTraP2, band interpolation and Boltzmann transport (20 atoms, 11 bands, 162 irreducible k-points): 4 s on 4 vCPUs (Intel Xeon).", "Together these used 19 vCPU-minutes."]}}